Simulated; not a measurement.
{"formula": "PON", "space_group": "I2_12_12_1", "property": "refractive index and optical absorption", "method": {"name": "r²SCAN by independent particles, moved to HSE06's gap, without excitons, local fields, phonons or spin–orbit coupling", "program": "dft", "known_error": "In our tests on 54 crystals with direct gaps over 1.2 eV, it missed the refractive index measured below the gap by 3% on average, while Abbe numbers were about a quarter too high, and absorption near the edge was often only half the measured."}, "notes": ["The onsets share the error of HSE06's gap. In our tests on 19 crystals other than halides to which it gave over 6 eV, HSE06 missed the measured gap, mostly an edge of absorption, by 0.65 eV on average, and was usually too narrow.", "The remaining notes are on the crystal's structure and ground state.", "The gap in r²SCAN is typically 20 to 30% too narrow, by our tests."], "values": {"refractive_index_at_long_wavelengths": 1.73, "electronic_permittivity": 2.98, "refractive_index_at_589_nm": 1.75, "refractive_index_at_589_nm_by_polarisation": {"along a": 1.71, "along b": 1.81, "along c": 1.72}, "birefringence_at_long_wavelengths": 0.098, "birefringence_at_589_nm": 0.107, "abbe_number": 59, "onset_of_direct_absorption_at_1_per_μm_eV": 7.26, "onset_above_band_gap_eV": 0.52, "onset_of_direct_absorption_at_10_per_μm_eV": 7.68, "direct_absorption_at_589_nm_per_μm": 0, "efficiency_of_an_ideal_solar_cell_0.5_μm_thick_by_direct_absorption_percent": 0.0}, "structure": {"cell": {"a": 4.449, "b": 4.777, "c": 7.024}, "sites": [["P", "4c", 0, 0.25, 0.1391], ["O", "4b", 0.25, 0.3749, 0], ["N", "4a", 0.144, 0, 0.25]], "relaxed_in": "r²SCAN", "starting_structure": "a calculated one from the Materials Project"}, "ground_state": {"method": "r²SCAN", "program": "dft", "energy_above_hull_meV_per_atom": 0, "magnetic_order": "none"}, "notes_on_the_results": {"notes": ["Every transition is moved up by 0.97 eV, which makes the least direct gap 7.24 eV, as in HSE06. The band gap in HSE06 is 6.74 eV, and without phonons nothing is absorbed between the two.", "The transition across r²SCAN's least direct gap, at Γ, is allowed: its Kane energy 2|p|²/m is 1.97 eV, as a mean over polarisations (0.00 along a, 5.9 along b and 0.00 along c).", "Some polarisation reaches 1 per μm at 7.24 eV, and at 7.80 eV all of them do, a spread of 0.56 eV. By axis, it is first reached at 7.62 eV along a, 7.24 eV along b and 7.80 eV along c.", "Up to 14 eV, the mean ε₂, smoothed, has peaks of 3.0 at 8.1 eV, 4.3 at 9.5 eV and 2.9 at 13.2 eV."]}, "run_times": {"this_property": ["HSE06 single point with band energies (6 atoms, 75 k-points, bands at 3 k-points): 12 s on 16 vCPUs (AMD EPYC).", "r²SCAN single point with independent-particle optics, 2 runs (6 atoms, 240 k-points): 8 s (1 k-point for the optics, 13 empty bands) and 34 s (19 empty bands) on 4 vCPUs (AMD EPYC).", "Together these used 6.0 vCPU-minutes."]}}